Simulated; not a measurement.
{"material": "amorphous Lu₀.₆Hf₀.₄O₁.₂₄N₀.₃₁ on Ge₇Sn", "family": "amorphous insulators on silicon, germanium and other cubic channels", "design": {"channel": "Ge7Sn", "host": "Lu", "guest": "Hf", "share": 0.4, "nitrogen": 0.2}, "what": "one periodic stack of amorphous Lu₀.₆Hf₀.₄O₁.₂₄N₀.₃₁ and Ge₇Sn(001), with two interfaces", "formula": "Hf21Lu31Sn12Ge76N19O76", "method": "A stack is periodic, with two abrupt interfaces on Ge₇Sn(001), and has no native oxide, interlayer, hydrogen or fixed charge. The insulator has just enough extra anions to take the electrons of the faces' cut bonds. The channel is an unstrained, ordered cell of eight atoms, and not a random alloy. The insulator was melted and quenched between the faces by the learned potential PET-MAD, with every mass set to 25 u, under restraints that keep the channel whole, its back bonds free of anions, the anions apart and the film unpolarised. Then r²SCAN relaxed it for up to about eight steps at one k-point, with the channel's inner planes held, and lined up the two sides by the potentials at their atoms. The insulator's edges are medians over 6 cells of the glass alone, which PET-MAD quenched and r²SCAN relaxed. They are from PBE0 with 1/ε∞ of exact exchange, in one snapshot of PET-MAD's zero-point and 300 K vibrations. The channel's edges are HSE06's at r²SCAN's lattice, with the valence edge raised as spin–orbit coupling raises r²SCAN's. The code is our DFT code, but for the channel's lattice and spin–orbit shift and the glass's ε∞, which are VASP's.", "check_against_measurements": {"summary": "This method failed its check, against internal photoemission from one group on 12 channels and photoemission from seven groups on silicon. Between channels, a change in the insulator's conduction edge over the channel's valence edge was 0.68 eV off (root mean square), where 0.5 was allowed and predicting no change gives 0.70. A change of insulator was 0.69 eV off for electrons, against 0.64, and 0.87 for holes, against 0.92. Without silica, both were about twice as far off as predicting no change. Against internal photoemission, the conduction edges of insulators other than silica lay 0.5 eV too low on silicon, on average, and 0.5 eV too high on germanium. Barriers for holes were 0.7 eV too high on average, and Al₂O₃'s and HfO₂'s on silicon 0.9 to 2.3 eV too high. Nine of the alloy channels weren't compared, SiGe among them. The channel's gap, which the barrier for electrons subtracts, is unchecked, as are the density, the permittivity and the bonds.", "properties": {}}, "caveats": ["The potential feels no long-range field, and it sets where the ions near the interface end up, and so the interface's dipole. Melting eight pairs again in r²SCAN moved their mean barriers by up to 0.7 eV, and the standard errors leave that out.", "A stack has a gap if r²SCAN gives it over 0.3 eV at its one k-point. The others are averaged in, and the mean is unsound if they are the majority.", "By our own rule, a cell is partly crystallised if its cations' strongest Bragg peak is over half a perfect crystal's. Glassy ones have 0.15 to 0.4 of it, and some lie between.", "The hybrid's gaps of these glasses can miss those of real films by about 2 eV either way. Silica's is 9.9 eV against a measured 8.9 (Afanas'ev and Stesmans, 2000)."], "caution": "Some of these results are doubtful; see the notes after them.", "this_stack": {"electron_barrier_ev": 3.387, "hole_barrier_ev": 1.172, "r2scan_gap_at_one_k_point_ev": 0.331}, "mean_of_all_stacks": {"electron_barrier_ev": 2.989, "hole_barrier_ev": 1.572, "percent_with_a_gap": 50.0}, "partly_crystallised": false, "strongest_bragg_peak_of_the_cations": 0.34, "mean_atom_of_the_channel_faces": {"bonds_to_insulator_anions": 1.875, "bonds_to_insulator_cations": 0.062, "bonds_along_the_face": 0.125, "share_with_under_four_bonds": 0.0}, "largest_force_left_ev_angstrom": 0.665, "quench_ps": 13.8, "structure_from_learned_potential": {"lattice_angstrom": [[11.592, 0.0, 0.0], [0.0, 11.592, 0.0], [0.0, 0.0, 31.404]], "sites_fractional": [["Ge", 0.0411, 0.0149, 0.4639], ["Ge", 0.2352, 0.2336, 0.4599], ["Ge", 0.976, 0.4682, 0.4671], ["Ge", 0.2795, 0.7682, 0.4779], ["Ge", 0.458, 0.9818, 0.4701], ["Ge", 0.7401, 0.2845, 0.4656], ["Ge", 0.5263, 0.5191, 0.4646], ["Ge", 0.7274, 0.7703, 0.4625], ["Ge", 0.1121, 0.3714, 0.4175], ["Sn", 0.3741, 0.1186, 0.4116], ["Ge", 0.1416, 0.8659, 0.4205], ["Sn", 0.37, 0.6303, 0.4197], ["Ge", 0.6281, 0.3902, 0.4129], ["Sn", 0.8662, 0.1213, 0.4233], ["Ge", 0.6018, 0.8825, 0.4164], ["Sn", 0.8755, 0.6303, 0.4211], ["Ge", 0.9959, 0.2459, 0.3705], ["Ge", 0.2425, 0.9891, 0.3675], ["Ge", 0.007, 0.7568, 0.372], ["Ge", 0.2415, 0.4936, 0.3719], ["Ge", 0.5068, 0.258, 0.3695], ["Ge", 0.7408, 0.9945, 0.3715], ["Ge", 0.4988, 0.7516, 0.3688], ["Ge", 0.7527, 0.5061, 0.368], ["Ge", 0.125, 0.125, 0.3245], ["Ge", 0.375, 0.375, 0.3245], ["Ge", 0.125, 0.625, 0.3245], ["Ge", 0.375, 0.875, 0.3245], ["Ge", 0.625, 0.125, 0.3245], ["Ge", 0.875, 0.375, 0.3245], ["Ge", 0.625, 0.625, 0.3245], ["Ge", 0.875, 0.875, 0.3245], ["Ge", 0.0041, 0.9959, 0.2799], ["Ge", 0.2459, 0.2541, 0.2799], ["Ge", 0.0041, 0.4959, 0.2799], ["Ge", 0.2459, 0.7541, 0.2799], ["Ge", 0.5041, 0.9959, 0.2799], ["Ge", 0.7459, 0.2541, 0.2799], ["Ge", 0.5041, 0.4959, 0.2799], ["Ge", 0.7459, 0.7541, 0.2799], ["Ge", 0.125, 0.375, 0.2322], ["Sn", 0.375, 0.125, 0.2322], ["Ge", 0.125, 0.875, 0.2322], ["Sn", 0.375, 0.625, 0.2322], ["Ge", 0.625, 0.375, 0.2322], ["Sn", 0.875, 0.125, 0.2322], ["Ge", 0.625, 0.875, 0.2322], ["Sn", 0.875, 0.625, 0.2322], ["Ge", 0.0041, 0.2541, 0.1846], ["Ge", 0.2459, 0.9959, 0.1846], ["Ge", 0.0041, 0.7541, 0.1846], ["Ge", 0.2459, 0.4959, 0.1846], ["Ge", 0.5041, 0.2541, 0.1846], ["Ge", 0.7459, 0.9959, 0.1846], ["Ge", 0.5041, 0.7541, 0.1846], ["Ge", 0.7459, 0.4959, 0.1846], ["Ge", 0.125, 0.125, 0.1399], ["Ge", 0.375, 0.375, 0.1399], ["Ge", 0.125, 0.625, 0.1399], ["Ge", 0.375, 0.875, 0.1399], ["Ge", 0.625, 0.125, 0.1399], ["Ge", 0.875, 0.375, 0.1399], ["Ge", 0.625, 0.625, 0.1399], ["Ge", 0.875, 0.875, 0.1399], ["Ge", 0.997, 0.0014, 0.0949], ["Ge", 0.2395, 0.2605, 0.0919], ["Ge", 0.9951, 0.4998, 0.0902], ["Ge", 0.2506, 0.7519, 0.0955], ["Ge", 0.4976, 0.0, 0.097], ["Ge", 0.7506, 0.2529, 0.0959], ["Ge", 0.499, 0.499, 0.0963], ["Ge", 0.7441, 0.7551, 0.0911], ["Ge", 0.1172, 0.3791, 0.0389], ["Sn", 0.3747, 0.1292, 0.0468], ["Ge", 0.1244, 0.8747, 0.0525], ["Sn", 0.378, 0.6287, 0.0441], ["Ge", 0.6187, 0.373, 0.0524], ["Sn", 0.9016, 0.1574, 0.0437], ["Ge", 0.6186, 0.8907, 0.047], ["Sn", 0.8722, 0.6316, 0.0374], ["Ge", 0.0315, 0.3069, 0.9648], ["Ge", 0.2423, 0.9903, 0.0018], ["Ge", 0.0447, 0.7413, 0.9985], ["Ge", 0.231, 0.5263, 0.9926], ["Ge", 0.5619, 0.1953, 0.0069], ["Ge", 0.7293, 0.0384, 0.0064], ["Ge", 0.468, 0.8029, 0.9969], ["Ge", 0.7163, 0.5004, 0.9979], ["O", 0.4943, 0.7625, 0.8595], ["N", 0.5025, 0.464, 0.5172], ["Hf", 0.2667, 0.7986, 0.7491], ["Lu", 0.7085, 0.0587, 0.5222], ["Hf", 0.7684, 0.7064, 0.7018], ["N", 0.514, 0.068, 0.5138], ["O", 0.9781, 0.7172, 0.5677], ["Hf", 0.9673, 0.36, 0.8059], ["O", 0.5204, 0.2222, 0.8268], ["Hf", 0.4853, 0.2694, 0.5332], ["O", 0.2717, 0.7831, 0.8804], ["O", 0.294, 0.5686, 0.6271], ["O", 0.163, 0.4632, 0.5629], ["Lu", 0.0647, 0.5904, 0.5354], ["N", 0.1979, 0.6885, 0.7955], ["O", 0.0198, 0.8381, 0.9543], ["N", 0.4197, 0.2998, 0.6722], ["O", 0.5194, 0.7958, 0.9434], ["Hf", 0.7643, 0.5417, 0.7868], ["N", 0.1082, 0.8024, 0.7166], ["Hf", 0.8773, 0.0396, 0.8117], ["O", 0.6012, 0.3427, 0.8938], ["Lu", 0.5675, 0.165, 0.6547], ["O", 0.3874, 0.3544, 0.5812], ["Hf", 0.2314, 0.1627, 0.912], ["Lu", 0.1654, 0.1893, 0.804], ["N", 0.1463, 0.0735, 0.6985], ["N", 0.7602, 0.1131, 0.7642], ["N", 0.1414, 0.365, 0.8335], ["O", 0.6168, 0.5763, 0.9618], ["O", 0.0171, 0.9606, 0.5157], ["N", 0.3461, 0.7167, 0.6987], ["Lu", 0.5087, 0.4214, 0.9459], ["O", 0.7263, 0.7874, 0.8954], ["O", 0.8805, 0.0173, 0.8782], ["O", 0.4943, 0.884, 0.6018], ["O", 0.2294, 0.6654, 0.5161], ["Hf", 0.0722, 0.233, 0.6936], ["O", 0.9284, 0.4797, 0.5684], ["Hf", 0.3336, 0.6699, 0.8347], ["Lu", 0.8567, 0.6205, 0.6085], ["Lu", 0.2343, 0.4411, 0.7725], ["N", 0.6886, 0.0284, 0.6611], ["Lu", 0.5408, 0.4351, 0.8413], ["O", 0.1601, 0.5625, 0.8841], ["O", 0.3169, 0.4597, 0.952], ["Hf", 0.8485, 0.6784, 0.8645], ["O", 0.1846, 0.5114, 0.7072], ["O", 0.0178, 0.5717, 0.6474], ["Lu", 0.3351, 0.0965, 0.7217], ["O", 0.338, 0.2687, 0.4993], ["O", 0.9899, 0.7794, 0.8549], ["Lu", 0.7877, 0.2863, 0.9172], ["Lu", 0.1832, 0.9835, 0.6365], ["Hf", 0.6151, 0.6032, 0.5501], ["O", 0.8932, 0.3361, 0.866], ["O", 0.7779, 0.5506, 0.6685], ["N", 0.6573, 0.6494, 0.7502], ["O", 0.1851, 0.3108, 0.6489], ["O", 0.2305, 0.0991, 0.5839], ["Lu", 0.4014, 0.9952, 0.5647], ["O", 0.5395, 0.0013, 0.8691], ["O", 0.9354, 0.3428, 0.6743], ["O", 0.4336, 0.7098, 0.7822], ["O", 0.1277, 0.1396, 0.486], ["N", 0.1477, 0.6466, 0.9724], ["Hf", 0.5894, 0.6636, 0.9012], ["O", 0.9437, 0.6144, 0.9126], ["O", 0.9757, 0.2498, 0.5958], ["Hf", 0.7134, 0.9669, 0.8926], ["O", 0.4619, 0.5416, 0.8946], ["Lu", 0.5029, 0.3119, 0.746], ["Lu", 0.8151, 0.327, 0.5601], ["Lu", 0.0042, 0.739, 0.787], ["O", 0.2438, 0.8173, 0.6236], ["Lu", 0.9658, 0.0093, 0.938], ["Hf", 0.3401, 0.4626, 0.6762], ["Lu", 0.9979, 0.9526, 0.7162], ["O", 0.4793, 0.1624, 0.5886], ["O", 0.1573, 0.0553, 0.9589], ["N", 0.8476, 0.3954, 0.7584], ["Hf", 0.4945, 0.6413, 0.7237], ["O", 0.5039, 0.5354, 0.6679], ["O", 0.6978, 0.4857, 0.5846], ["Lu", 0.5747, 0.0618, 0.8005], ["O", 0.8592, 0.3729, 0.4868], ["Hf", 0.8094, 0.2539, 0.7239], ["Lu", 0.4039, 0.8935, 0.902], ["Lu", 0.0505, 0.1215, 0.5551], ["Lu", 0.8995, 0.8737, 0.5581], ["O", 0.9294, 0.4116, 0.9473], ["Hf", 0.3284, 0.2282, 0.6219], ["O", 0.4991, 0.2381, 0.9576], ["O", 0.9361, 0.1869, 0.9518], ["N", 0.9291, 0.5351, 0.8282], ["O", 0.8636, 0.146, 0.5407], ["O", 0.0024, 0.9975, 0.605], ["Lu", 0.1653, 0.6833, 0.6655], ["O", 0.3605, 0.281, 0.8889], ["O", 0.8203, 0.8714, 0.7222], ["O", 0.1722, 0.0962, 0.862], ["O", 0.3498, 0.4897, 0.8283], ["O", 0.3147, 0.2555, 0.7643], ["N", 0.0781, 0.3252, 0.7483], ["Lu", 0.3362, 0.5218, 0.5604], ["O", 0.6813, 0.1351, 0.9073], ["O", 0.8978, 0.6323, 0.7398], ["Hf", 0.261, 0.4234, 0.8838], ["N", 0.3585, 0.8877, 0.5008], ["O", 0.7843, 0.9748, 0.9571], ["Lu", 0.1052, 0.7285, 0.9046], ["N", 0.1328, 0.3218, 0.9199], ["O", 0.8085, 0.7336, 0.8051], ["O", 0.7144, 0.2565, 0.6164], ["N", 0.6626, 0.2589, 0.5147], ["O", 0.9152, 0.1301, 0.6914], ["O", 0.8272, 0.7767, 0.6446], ["O", 0.6338, 0.6479, 0.4851], ["O", 0.7205, 0.9574, 0.8275], ["O", 0.5818, 0.9074, 0.7606], ["Lu", 0.8403, 0.1094, 0.6229], ["O", 0.9766, 0.1784, 0.8071], ["Lu", 0.6518, 0.4339, 0.6489], ["Hf", 0.6954, 0.9869, 0.723], ["O", 0.4719, 0.6459, 0.577], ["O", 0.3603, 0.0693, 0.6528], ["Lu", 0.6233, 0.7727, 0.8043], ["O", 0.4039, 0.4808, 0.7381], ["O", 0.6579, 0.3002, 0.6989], ["O", 0.6205, 0.4231, 0.7819], ["O", 0.595, 0.751, 0.6755], ["O", 0.524, 0.1238, 0.7317], ["Lu", 0.0526, 0.4101, 0.6129], ["Hf", 0.0038, 0.4644, 0.8898], ["N", 0.677, 0.5832, 0.8504], ["O", 0.7064, 0.3727, 0.9677], ["O", 0.723, 0.7244, 0.5709], ["O", 0.3439, 0.8906, 0.9761], ["Hf", 0.5128, 0.1773, 0.8917], ["O", 0.3136, 0.9603, 0.7638], ["O", 0.7755, 0.8796, 0.4988], ["Lu", 0.6679, 0.8636, 0.6233], ["Lu", 0.4152, 0.7393, 0.6332], ["Lu", 0.9817, 0.4885, 0.7106], ["O", 0.7553, 0.9788, 0.5798], ["O", 0.9839, 0.9365, 0.7825], ["O", 0.3783, 0.0728, 0.9167]]}, "structure_after_r2scan": {"lattice_angstrom": [[11.592, 0.0, 0.0], [0.0, 11.592, 0.0], [0.0, 0.0, 31.404]], "sites_fractional": [["Ge", 0.043, 0.0103, 0.4646], ["Ge", 0.2387, 0.2298, 0.46], ["Ge", 0.9798, 0.4693, 0.468], ["Ge", 0.2904, 0.7612, 0.4799], ["Ge", 0.4649, 0.9778, 0.4717], ["Ge", 0.7449, 0.283, 0.4667], ["Ge", 0.5356, 0.5155, 0.466], ["Ge", 0.7322, 0.7645, 0.4633], ["Ge", 0.1137, 0.3707, 0.4177], ["Sn", 0.3773, 0.1132, 0.4127], ["Ge", 0.1438, 0.863, 0.4196], ["Sn", 0.3764, 0.6255, 0.4194], ["Ge", 0.6308, 0.3855, 0.4121], ["Sn", 0.8702, 0.1218, 0.4229], ["Ge", 0.6069, 0.8792, 0.4172], ["Sn", 0.8793, 0.6282, 0.4204], ["Ge", 0.9992, 0.2469, 0.3704], ["Ge", 0.2434, 0.9889, 0.3677], ["Ge", 0.0075, 0.7563, 0.3712], ["Ge", 0.2424, 0.4927, 0.3718], ["Ge", 0.5056, 0.2555, 0.3695], ["Ge", 0.7422, 0.9947, 0.3717], ["Ge", 0.5006, 0.7525, 0.3689], ["Ge", 0.7528, 0.506, 0.3683], ["Ge", 0.125, 0.125, 0.3245], ["Ge", 0.375, 0.375, 0.3245], ["Ge", 0.125, 0.625, 0.3245], ["Ge", 0.375, 0.875, 0.3245], ["Ge", 0.625, 0.125, 0.3245], ["Ge", 0.875, 0.375, 0.3245], ["Ge", 0.625, 0.625, 0.3245], ["Ge", 0.875, 0.875, 0.3245], ["Ge", 0.0041, 0.9959, 0.2799], ["Ge", 0.2459, 0.2541, 0.2799], ["Ge", 0.0041, 0.4959, 0.2799], ["Ge", 0.2459, 0.7541, 0.2799], ["Ge", 0.5041, 0.9959, 0.2799], ["Ge", 0.7459, 0.2541, 0.2799], ["Ge", 0.5041, 0.4959, 0.2799], ["Ge", 0.7459, 0.7541, 0.2799], ["Ge", 0.125, 0.375, 0.2322], ["Sn", 0.375, 0.125, 0.2322], ["Ge", 0.125, 0.875, 0.2322], ["Sn", 0.375, 0.625, 0.2322], ["Ge", 0.625, 0.375, 0.2322], ["Sn", 0.875, 0.125, 0.2322], ["Ge", 0.625, 0.875, 0.2322], ["Sn", 0.875, 0.625, 0.2322], ["Ge", 0.0041, 0.2541, 0.1846], ["Ge", 0.2459, 0.9959, 0.1846], ["Ge", 0.0041, 0.7541, 0.1846], ["Ge", 0.2459, 0.4959, 0.1846], ["Ge", 0.5041, 0.2541, 0.1846], ["Ge", 0.7459, 0.9959, 0.1846], ["Ge", 0.5041, 0.7541, 0.1846], ["Ge", 0.7459, 0.4959, 0.1846], ["Ge", 0.125, 0.125, 0.1399], ["Ge", 0.375, 0.375, 0.1399], ["Ge", 0.125, 0.625, 0.1399], ["Ge", 0.375, 0.875, 0.1399], ["Ge", 0.625, 0.125, 0.1399], ["Ge", 0.875, 0.375, 0.1399], ["Ge", 0.625, 0.625, 0.1399], ["Ge", 0.875, 0.875, 0.1399], ["Ge", 0.0054, 0.0002, 0.0934], ["Ge", 0.2424, 0.2572, 0.0931], ["Ge", 0.9968, 0.4983, 0.0918], ["Ge", 0.2524, 0.7504, 0.0966], ["Ge", 0.4969, 0.9994, 0.0971], ["Ge", 0.7501, 0.2604, 0.0956], ["Ge", 0.4995, 0.4982, 0.098], ["Ge", 0.7463, 0.7523, 0.092], ["Ge", 0.1165, 0.3729, 0.0436], ["Sn", 0.3754, 0.1284, 0.046], ["Ge", 0.1285, 0.8695, 0.0522], ["Sn", 0.3812, 0.6265, 0.0457], ["Ge", 0.6136, 0.3714, 0.0539], ["Sn", 0.9014, 0.1541, 0.0416], ["Ge", 0.6217, 0.8871, 0.0494], ["Sn", 0.873, 0.6267, 0.038], ["Ge", 0.048, 0.2986, 0.9701], ["Ge", 0.2525, 0.9785, 0.0025], ["Ge", 0.0483, 0.7321, 0.0006], ["Ge", 0.2367, 0.5197, 0.9965], ["Ge", 0.5678, 0.192, 0.0096], ["Ge", 0.7322, 0.0309, 0.0084], ["Ge", 0.4786, 0.794, 0.9997], ["Ge", 0.719, 0.4889, 0.0016], ["O", 0.5114, 0.7562, 0.8624], ["N", 0.5114, 0.4574, 0.5173], ["Hf", 0.2773, 0.7759, 0.7512], ["Lu", 0.7205, 0.0516, 0.524], ["Hf", 0.7805, 0.6949, 0.7028], ["N", 0.5219, 0.0631, 0.515], ["O", 0.9897, 0.7063, 0.5695], ["Hf", 0.978, 0.3445, 0.8071], ["O", 0.5401, 0.2142, 0.8323], ["Hf", 0.492, 0.256, 0.5331], ["O", 0.2867, 0.769, 0.8831], ["O", 0.3067, 0.5593, 0.6289], ["O", 0.1753, 0.4524, 0.5648], ["Lu", 0.0756, 0.5785, 0.5377], ["N", 0.2151, 0.6566, 0.7979], ["O", 0.0263, 0.8262, 0.9555], ["N", 0.4352, 0.2927, 0.6727], ["O", 0.5336, 0.7867, 0.9471], ["Hf", 0.7736, 0.529, 0.788], ["N", 0.1178, 0.783, 0.7209], ["Hf", 0.8964, 0.0295, 0.8152], ["O", 0.6154, 0.3377, 0.898], ["Lu", 0.5813, 0.1519, 0.6562], ["O", 0.397, 0.342, 0.5806], ["Hf", 0.2511, 0.148, 0.9132], ["Lu", 0.1883, 0.1868, 0.8034], ["N", 0.1631, 0.0626, 0.7007], ["N", 0.7778, 0.1019, 0.7671], ["N", 0.1543, 0.3571, 0.8369], ["O", 0.6252, 0.5626, 0.9637], ["O", 0.0252, 0.9496, 0.5153], ["N", 0.3589, 0.6999, 0.7013], ["Lu", 0.5083, 0.4166, 0.9478], ["O", 0.741, 0.7773, 0.8985], ["O", 0.8979, 0.0121, 0.8833], ["O", 0.5082, 0.8716, 0.6025], ["O", 0.2411, 0.6554, 0.5165], ["Hf", 0.089, 0.2224, 0.6971], ["O", 0.94, 0.4668, 0.5689], ["Hf", 0.3556, 0.657, 0.8383], ["Lu", 0.866, 0.6075, 0.6095], ["Lu", 0.2369, 0.4643, 0.7757], ["N", 0.7044, 0.0166, 0.6631], ["Lu", 0.5528, 0.4222, 0.8428], ["O", 0.1693, 0.544, 0.8918], ["O", 0.3226, 0.449, 0.9578], ["Hf", 0.8617, 0.6652, 0.8667], ["O", 0.19, 0.5078, 0.708], ["O", 0.0271, 0.5581, 0.6476], ["Lu", 0.3533, 0.0697, 0.7236], ["O", 0.3429, 0.2646, 0.4988], ["O", 0.0057, 0.7631, 0.8573], ["Lu", 0.7866, 0.2851, 0.9182], ["Lu", 0.195, 0.9766, 0.6375], ["Hf", 0.6267, 0.5938, 0.5517], ["O", 0.906, 0.3159, 0.8688], ["O", 0.7891, 0.5378, 0.6698], ["N", 0.6706, 0.6418, 0.7521], ["O", 0.1991, 0.302, 0.6515], ["O", 0.2409, 0.0921, 0.5847], ["Lu", 0.4129, 0.9871, 0.5686], ["O", 0.5576, 0.9936, 0.8726], ["O", 0.9493, 0.3265, 0.6771], ["O", 0.4506, 0.6948, 0.7856], ["O", 0.1334, 0.1317, 0.4852], ["N", 0.1549, 0.6399, 0.9764], ["Hf", 0.6041, 0.6538, 0.9028], ["O", 0.9519, 0.5979, 0.9158], ["O", 0.9826, 0.2362, 0.5965], ["Hf", 0.7284, 0.9563, 0.8951], ["O", 0.4705, 0.538, 0.8964], ["Lu", 0.5088, 0.2995, 0.7447], ["Lu", 0.8254, 0.3155, 0.5612], ["Lu", 0.0148, 0.724, 0.7884], ["O", 0.2575, 0.8108, 0.6266], ["Lu", 0.9778, 0.9978, 0.9429], ["Hf", 0.3474, 0.4528, 0.6783], ["Lu", 0.0168, 0.94, 0.7205], ["O", 0.4927, 0.1534, 0.5895], ["O", 0.1702, 0.0363, 0.958], ["N", 0.859, 0.3816, 0.7605], ["Hf", 0.5077, 0.6257, 0.726], ["O", 0.5152, 0.5226, 0.6711], ["O", 0.7085, 0.4756, 0.5859], ["Lu", 0.5979, 0.0594, 0.8024], ["O", 0.8597, 0.3771, 0.4859], ["Hf", 0.8227, 0.2427, 0.7251], ["Lu", 0.4195, 0.8824, 0.9041], ["Lu", 0.0602, 0.1115, 0.5554], ["Lu", 0.9112, 0.8627, 0.5602], ["O", 0.9387, 0.3889, 0.9498], ["Hf", 0.3422, 0.2197, 0.6237], ["O", 0.5098, 0.2342, 0.9605], ["O", 0.9551, 0.1672, 0.9775], ["N", 0.9403, 0.5185, 0.8315], ["O", 0.8782, 0.1432, 0.5334], ["O", 0.0132, 0.9875, 0.6047], ["Lu", 0.1735, 0.6724, 0.6662], ["O", 0.3766, 0.2742, 0.8943], ["O", 0.8371, 0.8584, 0.7237], ["O", 0.207, 0.0885, 0.8603], ["O", 0.3641, 0.4775, 0.8308], ["O", 0.3406, 0.2197, 0.7652], ["N", 0.0971, 0.3179, 0.7514], ["Lu", 0.3486, 0.5109, 0.5621], ["O", 0.6955, 0.1253, 0.9137], ["O", 0.9068, 0.6178, 0.742], ["Hf", 0.2685, 0.4087, 0.8825], ["N", 0.3689, 0.88, 0.502], ["O", 0.7964, 0.9644, 0.9616], ["Lu", 0.1191, 0.7141, 0.9068], ["N", 0.1434, 0.2959, 0.9251], ["O", 0.8237, 0.7214, 0.8077], ["O", 0.7292, 0.2433, 0.6173], ["N", 0.67, 0.2546, 0.5153], ["O", 0.9321, 0.1154, 0.6945], ["O", 0.8395, 0.7652, 0.6451], ["O", 0.6396, 0.6424, 0.4855], ["O", 0.7395, 0.9495, 0.8313], ["O", 0.6004, 0.9014, 0.7642], ["Lu", 0.8557, 0.0983, 0.6277], ["O", 0.9978, 0.1647, 0.8096], ["Lu", 0.6614, 0.4214, 0.6505], ["Hf", 0.7136, 0.9756, 0.725], ["O", 0.486, 0.6325, 0.5799], ["O", 0.3756, 0.058, 0.6521], ["Lu", 0.6385, 0.7642, 0.8057], ["O", 0.4063, 0.4675, 0.7405], ["O", 0.6721, 0.288, 0.7002], ["O", 0.6266, 0.4153, 0.7825], ["O", 0.6083, 0.7407, 0.6767], ["O", 0.5432, 0.1107, 0.7323], ["Lu", 0.0633, 0.3958, 0.6142], ["Hf", 0.0116, 0.4503, 0.8914], ["N", 0.6888, 0.5714, 0.8529], ["O", 0.7213, 0.3568, 0.9746], ["O", 0.7354, 0.7154, 0.5706], ["O", 0.3537, 0.8773, 0.9789], ["Hf", 0.5284, 0.167, 0.8956], ["O", 0.3257, 0.9347, 0.765], ["O", 0.7806, 0.8727, 0.4995], ["Lu", 0.6815, 0.8537, 0.6245], ["Lu", 0.4285, 0.7284, 0.6358], ["Lu", 0.9924, 0.4784, 0.7112], ["O", 0.7708, 0.9739, 0.5813], ["O", 0.9974, 0.9218, 0.7864], ["O", 0.3979, 0.0609, 0.9222]]}, "definitions": "The barrier for holes is the channel's valence edge less the insulator's, and that for electrons is the insulator's conduction edge less the channel's. By our own rule, the glass's valence edge passes over one filled level for every 20 anions, which in oxides usually puts it 0.2 to 0.7 eV under the highest, and with nitrogen can put it further. Its conduction edge passes over up to as many empty levels that are spread over fewer than ten atoms.", "notes_on_the_results": {"caveats": ["The channel has next to no gap in this calculation, and any that the real one has would lower the barrier for electrons."]}, "run_times": ["r²SCAN and HSE06 on the channel's crystal in our DFT code (8 atoms): 55 s on 16 vCPUs (Intel Xeon).", "melt, quench and vibrations of the glass with PET-MAD, 6 runs (102 atoms): 1,607 to 2,399 s each on 4 vCPUs (AMD EPYC).", "r²SCAN relaxation of the glass in our DFT code, 6 runs (102 atoms): 269 to 1,054 s each on 16 vCPUs (AMD EPYC).", "levels of the glass in our DFT code, once with HSE06 and twice with dielectric-dependent PBE0, 6 runs (102 atoms): 591 to 1,248 s each on 16 vCPUs (AMD EPYC, Intel Xeon).", "melt and quench of the insulator on the channel with PET-MAD, 10 runs (235 atoms): 944 to 1,644 s each on 16 vCPUs (AMD EPYC).", "r²SCAN relaxation of the stack in our DFT code, 10 runs (235 atoms): 434 to 1,047 s each on 16 vCPUs (AMD EPYC, Intel Xeon)."]}